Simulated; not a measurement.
{"formula": "Mg2In9Ga", "space_group": "P4/mmm", "property": "relaxed structure and formation energy", "method": {"name": "r²SCAN", "program": "dft", "known_error": "On alloys and other crystals with few anions or none in our tests, it missed measured formation enthalpies by 0.05 eV per atom and volumes by 1.5% on average. Its competing phases and elements may have used any of our builds. Put on one zero, their energies agreed within 0.13 meV per atom in nine of ten, but about one magnetic run in fifty ended in another state."}, "notes": ["A learned potential took the relaxation's first steps, and DFT finished it. No distortion of lower symmetry was looked for, except any that an order of spins or orbitals brings, so the crystal may be unstable against one.", "The hull is built from a list of measured and predicted phases of these elements, in the same method. Most of those were relaxed by a learned potential and then loosely by DFT, which in a few left the potential's cell as it was.", "The states at the Fermi level are averaged over about 0.1 eV.", "A label such as In1 counts that element's sites, in the structure's order.", "The formation energy is relative to hcp Mg, tetragonal In and α-Ga.", "Our list of phases has no other structure of this formula, so none was compared."], "values": {"formation_energy_eV_per_atom": -0.025, "energy_above_hull_meV_per_atom": 48, "cohesive_energy_eV_per_atom": 2.35, "band_gap_eV": 0.0, "states_at_fermi_level_per_eV_per_atom": 0.4, "unenhanced_sommerfeld_coefficient_mJ_per_K2_per_mol_of_atoms": 0.94, "density_g_per_cm3": 6.56, "volume_Å3_per_atom": 24.3, "magnetic_order": "none", "dimensions_of_bonding": 3, "is_polar": false, "nearest_neighbours_Å": {"In–Ga": 3.22, "In–In": 3.22, "Mg–In": 3.22}, "neighbours": {"Mg": "12 In (4 at 3.22, 4 at 3.26 and 4 at 3.27 Å) [cuboctahedron]", "In1": "4 Ga at 3.22 Å and 8 In at 3.27 Å [cuboctahedron]", "In2": "8 In (4 at 3.22 and 4 at 3.26 Å) and 4 Mg at 3.26 Å [cuboctahedron]", "In3": "4 Mg at 3.22 Å and 8 In (4 at 3.26 and 4 at 3.27 Å) [cuboctahedron]", "In4": "8 In (4 at 3.22 and 4 at 3.27 Å), 2 Ga at 3.27 Å and 2 Mg at 3.27 Å [cuboctahedron]", "Ga": "12 In (4 at 3.22 and 8 at 3.27 Å) [cuboctahedron]"}, "lowest_mixture_of_other_formulas": [{"formula": "In", "space_group": "Cmce", "share_of_atoms": 0.458, "formation_energy_eV_per_atom": -0.019, "lies_below_the_elements_reference": true, "structure_is_by_analogy": true}, {"formula": "Mg2In5", "space_group": "P4/mbm", "share_of_atoms": 0.292, "formation_energy_eV_per_atom": -0.096, "structure_is_by_analogy": true}, {"formula": "MgInGa", "space_group": "F-43m", "share_of_atoms": 0.25, "formation_energy_eV_per_atom": -0.144, "structure_is_from": "Alexandria"}], "energy_above_that_mixture_meV_per_atom": 48}, "structure": {"cell": {"a": 4.55, "c": 14.085}, "sites": [["Mg", "2g", 0, 0, 0.3338], ["In", "1c", 0.5, 0.5, 0], ["In", "2e", 0, 0.5, 0.5], ["In", "2h", 0.5, 0.5, 0.3341], ["In", "4i", 0, 0.5, 0.1669], ["Ga", "1a", 0, 0, 0]], "relaxed_in": "r²SCAN", "before_relaxation": {"source": "a calculated one from the Alexandria database", "space_group": "P4/mmm", "cell": {"a": 4.645, "c": 13.961}, "sites": [["Mg", "2g", 0, 0, 0.3354], ["In", "1c", 0.5, 0.5, 0], ["In", "2e", 0, 0.5, 0.5], ["In", "2h", 0.5, 0.5, 0.3367], ["In", "4i", 0, 0.5, 0.1681], ["Ga", "1a", 0, 0, 0]]}}, "notes_on_the_results": {"notes": ["No moments survive from a start with parallel spins."]}, "run_times": {"relaxation_and_ground_state": ["The learned potential PET-MAD, first guess at the structure, which DFT may not use (12 atoms): 16 s on 4 vCPUs (AMD EPYC).", "r²SCAN single point, 3 runs (12 atoms): from 10 s (128 k-points, light settings) to 20 s (128 k-points, spin-polarised, light settings) on 4 vCPUs (AMD EPYC), summing to 44 s.", "r²SCAN relaxation, 2 runs (12 atoms): 14 s (324 k-points, 4 steps) and 16 s (128 k-points, 9 steps) on 16 vCPUs (AMD EPYC).", "r²SCAN single point with band energies (12 atoms, 144 k-points, bands at 102 k-points): 12 s on 16 vCPUs (AMD EPYC).", "Together these used 15 vCPU-minutes."]}}